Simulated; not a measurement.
{"formula": "Ba2Cu6As3", "space_group": "P-62m", "property": "electric field gradients and quadrupole couplings", "method": {"name": "r²SCAN", "program": "dft", "known_error": "In our tests on 74 crystals, 83 quadrupole couplings of various elements lay typically 10% from the measured ones, and within 25% four times in five, though small ones can be far off."}, "notes": ["The gradients are for atoms at rest. Vzz is the tensor's principal value of largest size. A coupling is the size of eQVzz/h, for the isotope's tabulated quadrupole moment Q (Stone, IAEA, INDC(NDS)-0833, 2021). A site's number counts its element's sites in the structure's order."], "caution": "Some of these results are doubtful; see the notes after them.", "values": {"sites": {"Ba": {"Vzz_1e21_V_per_m2": 0.29, "asymmetry": 0.0, "isotope": "137Ba", "quadrupole_coupling_size_MHz": 1.68, "highest_NQR_line_MHz": 0.838}, "Cu1": {"Vzz_1e21_V_per_m2": 5.56, "asymmetry": 0.88, "Vzz_axis": "at right angles to c", "isotope": "63Cu", "quadrupole_coupling_size_MHz": 29.6, "highest_NQR_line_MHz": 16.6}, "Cu2": {"Vzz_1e21_V_per_m2": -4.24, "asymmetry": 0.32, "Vzz_axis": "at right angles to c (towards a neighbouring As)", "isotope": "63Cu", "quadrupole_coupling_size_MHz": 22.6, "highest_NQR_line_MHz": 11.5}, "As": {"Vzz_1e21_V_per_m2": 4.43, "asymmetry": 0.28, "isotope": "75As", "quadrupole_coupling_size_MHz": 33.3, "highest_NQR_line_MHz": 16.9}}}, "structure": {"cell": {"a": 8.002, "c": 4.229}, "sites": [["Ba", "2c", "1/3", "2/3", 0], ["Cu", "3f", 0.1826, 0, 0], ["Cu", "3g", 0.8105, 0, 0.5], ["As", "3g", 0.3422, 0, 0.5]], "relaxed_in": "r²SCAN", "starting_structure": "a calculated one from the Alexandria database"}, "ground_state": {"method": "r²SCAN", "program": "dft", "energy_above_hull_meV_per_atom": 48, "magnetic_order": "none"}, "notes_on_the_results": {"notes": ["By Löwdin's projections, Cu1's d orbitals hold 9.80 electrons, and dxy + dx²−y² − (dxz + dyz)/2 − dz² is −0.02, with z along the axis of Vzz; Cu2's d orbitals hold 9.78 electrons, and dxy + dx²−y² − (dxz + dyz)/2 − dz² is +0.11, with z along the axis of Vzz. These counts move charge from anions to cations, so they compare only between sites with like neighbours, and to about 0.03 electron. A positive imbalance makes Vzz more positive, but uneven p orbitals, which aren't counted, often outweigh it.", "At Ba and As, a coarser mesh of k-points may change the gradient by up to a quarter, or by 0.04 × 10²¹ V/m² where it is small.", "Where the asymmetry is near 1, Vzz's sign and axis say little."]}, "run_times": {"this_property": ["r²SCAN single point with electric field gradients (11 atoms, 960 k-points): 22 s on 16 vCPUs (AMD EPYC).", "r²SCAN single point with electric field gradients (11 atoms, 432 k-points): 49 s on 4 vCPUs (AMD EPYC).", "r²SCAN single point (11 atoms, 432 k-points): 66 s on 4 vCPUs (AMD EPYC).", "Together these used 14 vCPU-minutes."]}}